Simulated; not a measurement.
{"material": "Zn(0001) on VN(001) (rock salt structure)", "family": "metal films on conducting carbides and nitrides", "design": {"metal": "Zn(0001)", "substrate": "VN(001)"}, "interface": "Zn(0001) on VN(001) (rock salt structure)", "metal_structure": "hcp", "model": "A clean film on a clean face, at 0 K. It is strained to a common cell with at least six of its atoms to a layer, and never to a smaller one or a multiple of that, even where the two lattices match, so it usually meets the face at many different sites. The work of adhesion is the work to part them, or twice the metal's surface energy if that is less. The contact angle follows from it by the Young–Dupré equation.", "method": "r²SCAN+rVV10 with PAW at 450 eV, in the DFT code. The learned potential PET-MAD searched for the face's reconstruction and the film's placing, and DFT relaxed the lowest that it found, with the ceramic's lower half held and the film's outer layers rigid. There is no dipole correction. Each material's crystal and surface energy, and an insulator's band edges, were calculated once beforehand, and aren't among this design's timed runs.", "check_against_measurements": {"summary": "The work of adhesion was compared with published wetting, mostly read at second hand (Samsonov 1980, Xiao 1996, Nicholas 1998, Frage 2002, and others). Nearly all is of liquid drops, whose works were divided by 0.78, the median ratio of the liquids' measured tensions to the calculated surface energies. Only six pairs on these crystals were scored, too few for a verdict. Changes between Ag, Cu, Co and Ni on TiN were 0.89 J/m² off, against 1.68 for predicting none. The one change of substrate was 2.7 J/m² off, against a single doubtful angle for Co on ZrN, so the least change is supported only for a change of metal. On TiN and TiC, Ag, Cu, Co and Sn came out 0.5 to 1.2 J/m² too high. Pairs that reacted in the laboratory or were disputed were left out, though some are allowed here, such as Co on TiC. The angle was not scored, and the height is unchecked. Those six are all on the rock salt structure. Two that were found later, Cu on Mo₂C and Ag on Ti₂SnC, were missed by 0.1 and 0.2 J/m². The second was calculated to wet fully, so its value is just twice silver's surface energy. The other structures are unchecked, as are films of Sb, Bi and compounds.", "properties": {"work of adhesion": {"bar": "missed, with an error in a change of 1.30 J/m² where at most 0.45 was allowed, on 4 independent changes where 8 were needed", "least_change_taken_as_resolved": "1.5 J/m²"}}}, "caution": "Some of these results are doubtful; see the notes after them.", "work_of_adhesion_J_per_m2": 1.04, "work_to_part_J_per_m2": 1.04, "work_to_part_before_sides_relax_J_per_m2": 1.31, "work_to_part_by_PET_MAD_J_per_m2": 0.76, "given_back_as_sides_relax_J_per_m2": {"film": 0.19, "ceramic": 0.08}, "contact_angle_degrees": 36, "metal_surface_energy_J_per_m2": 0.58, "ceramic_surface_energy_mean_of_both_faces_J_per_m2": 1.33, "first_layer_above_highest_ceramic_atom_angstrom": 2.58, "first_layer_to_nearest_ceramic_atom": {"Zn–V": {"least_angstrom": 2.84, "mean_angstrom": 3.05, "film_atoms": 15, "film_atoms_near_the_least": 15, "near_means_within_angstrom": 0.35}, "Zn–N": {"least_angstrom": 2.14, "mean_angstrom": 2.86, "film_atoms": 15, "film_atoms_near_the_least": 4, "near_means_within_angstrom": 0.35}}, "in_the_top_angstrom_of_a_cell_of_the_bare_face": "1 N and 1 V", "area_angstrom2": 83.8, "film_principal_strains": [-0.0111, -0.0484], "angle_as_laid_between_film_shortest_in_plane_bond_and_face_shortest_repeat_degrees": 4.4, "k_mesh": [3, 3, 1], "structure_relaxed_by_PET_MAD": {"cell_angstrom": [[2.894, 8.682, 0.0], [-8.682, 2.894, 0.0], [0.0, 0.0, 27.779]], "elements": ["V", "V", "V", "V", "V", "V", "V", "V", "V", "V", "N", "N", "N", "N", "N", "N", "N", "N", "N", "N", "V", "V", "V", "V", "V", "V", "V", "V", "V", "V", "N", "N", "N", "N", "N", "N", "N", "N", "N", "N", "V", "V", "V", "V", "V", "V", "V", "V", "V", "V", "N", "N", "N", "N", "N", "N", "N", "N", "N", "N", "V", "V", "V", "V", "V", "V", "V", "V", "V", "V", "N", "N", "N", "N", "N", "N", "N", "N", "N", "N", "Zn", "Zn", "Zn", "Zn", "Zn", "Zn", "Zn", "Zn", "Zn", "Zn", "Zn", "Zn", "Zn", "Zn", "Zn", "Zn", "Zn", "Zn", "Zn", "Zn", "Zn", "Zn", "Zn", "Zn", "Zn", "Zn", "Zn", "Zn", "Zn", "Zn", "Zn", "Zn", "Zn", "Zn", "Zn", "Zn", "Zn", "Zn", "Zn", "Zn", "Zn", "Zn", "Zn", "Zn", "Zn", "Zn", "Zn", "Zn", "Zn", "Zn", "Zn", "Zn", "Zn", "Zn", "Zn", "Zn", "Zn", "Zn", "Zn", "Zn"], "positions_angstrom": [[-4.327, 4.339, 5.735], [-4.327, 7.233, 5.735], [-4.327, 10.127, 5.735], [-1.433, 4.339, 5.735], [-1.433, 7.233, 5.735], [-4.327, 1.445, 5.735], [-7.221, 4.339, 5.735], [-7.221, 7.233, 5.735], [1.461, 7.233, 5.735], [-1.433, 1.445, 5.735], [-5.777, 5.787, 5.5], [-5.777, 8.681, 5.5], [-8.671, 2.893, 5.5], [-2.883, 5.787, 5.5], [-2.883, 8.681, 5.5], [-5.777, 2.893, 5.5], [0.011, 2.893, 5.5], [0.011, 5.787, 5.5], [0.011, 8.681, 5.5], [-2.883, 2.893, 5.5], [-5.788, 2.894, 7.63], [-5.788, 5.788, 7.63], [-5.788, 8.682, 7.63], [-2.894, 2.894, 7.63], [-2.894, 5.788, 7.63], [-2.894, 8.682, 7.63], [0.0, 0.0, 7.63], [-0.0, 2.894, 7.63], [-0.0, 5.788, 7.63], [-0.0, 8.682, 7.63], [-4.341, 4.341, 7.63], [-4.341, 7.235, 7.63], [-4.341, 10.129, 7.63], [-1.447, 4.341, 7.63], [-1.447, 7.235, 7.63], [-4.341, 1.447, 7.63], [-7.235, 4.341, 7.63], [1.447, 4.341, 7.63], [1.447, 7.235, 7.63], [-1.447, 1.447, 7.63], [-4.276, 4.379, 9.876], [-4.391, 7.198, 9.891], [-4.237, 10.172, 9.924], [-1.541, 4.307, 9.862], [-1.372, 7.297, 9.865], [-4.435, 1.44, 9.886], [-7.345, 4.31, 9.902], [1.502, 4.389, 9.885], [1.39, 7.193, 9.876], [-1.318, 1.462, 9.853], [-5.819, 5.758, 9.726], [-5.748, 8.722, 9.723], [0.002, -0.064, 9.706], [-2.87, 5.828, 9.706], [-2.915, 8.653, 9.707], [-5.778, 2.952, 9.71], [0.019, 2.948, 9.7], [-0.027, 5.758, 9.711], [0.028, 8.732, 9.713], [-2.913, 2.846, 9.709], [-5.669, 2.955, 11.695], [-5.755, 5.888, 11.712], [-5.868, 8.595, 11.7], [-2.971, 2.992, 11.678], [-2.95, 5.777, 11.708], [-2.858, 8.565, 11.681], [-8.789, 2.933, 11.707], [0.001, 2.874, 11.686], [0.049, 5.838, 11.706], [0.029, 8.562, 11.688], [-4.359, 4.402, 11.912], [-4.348, 7.268, 11.912], [-4.302, 10.129, 11.824], [-1.457, 4.345, 11.808], [-1.435, 7.198, 11.868], [-4.329, 1.419, 11.83], [-7.241, 4.332, 11.857], [-7.265, 7.215, 11.902], [1.48, 7.212, 11.898], [-1.506, 1.479, 11.808], [-7.667, 8.531, 14.6], [-8.795, 10.904, 14.86], [-11.329, 11.055, 14.972], [-13.872, 11.239, 15.114], [-7.404, 12.96, 13.97], [-10.013, 13.068, 13.99], [-12.599, 13.146, 13.969], [-6.275, 10.733, 14.713], [-6.059, 14.961, 14.831], [-8.627, 15.109, 14.829], [-11.215, 15.207, 15.026], [-4.79, 12.804, 14.022], [-7.265, 17.384, 14.39], [-9.748, 17.538, 14.539], [-12.186, 17.682, 14.899], [-6.163, 9.3, 17.562], [-7.326, 11.613, 16.998], [-9.846, 11.783, 17.124], [-12.35, 11.96, 17.335], [-5.976, 13.679, 17.537], [-8.478, 13.875, 17.542], [-11.01, 14.064, 17.535], [-13.467, 14.299, 16.83], [-4.634, 15.836, 17.006], [-7.155, 16.015, 16.975], [-9.673, 16.183, 17.014], [-12.173, 16.377, 17.529], [-8.67, 9.433, 17.544], [-11.178, 9.592, 17.514], [-10.809, 18.489, 17.457], [-7.494, 8.611, 19.908], [-8.652, 10.926, 19.908], [-11.16, 11.119, 19.908], [-13.668, 11.312, 19.908], [-7.301, 13.048, 19.908], [-9.81, 13.241, 19.908], [-12.318, 13.434, 19.908], [-6.144, 10.733, 19.908], [-5.951, 15.171, 19.908], [-8.459, 15.364, 19.908], [-10.967, 15.556, 19.908], [-4.793, 12.855, 19.908], [-7.108, 17.486, 19.908], [-9.617, 17.679, 19.908], [-12.125, 17.872, 19.908], [-6.208, 9.254, 22.279], [-7.366, 11.569, 22.279], [-9.874, 11.762, 22.279], [-12.382, 11.955, 22.279], [-6.015, 13.691, 22.279], [-8.523, 13.884, 22.279], [-11.032, 14.077, 22.279], [-13.54, 14.27, 22.279], [-4.665, 15.814, 22.279], [-7.173, 16.007, 22.279], [-9.681, 16.2, 22.279], [-12.189, 16.392, 22.279], [-8.716, 9.447, 22.279], [-11.224, 9.64, 22.279], [-10.838, 18.515, 22.279]]}, "structure_relaxed_by_DFT": {"cell_angstrom": [[2.894, 8.682, 0.0], [-8.682, 2.894, 0.0], [0.0, 0.0, 27.779]], "elements": ["V", "V", "V", "V", "V", "V", "V", "V", "V", "V", "N", "N", "N", "N", "N", "N", "N", "N", "N", "N", "V", "V", "V", "V", "V", "V", "V", "V", "V", "V", "N", "N", "N", "N", "N", "N", "N", "N", "N", "N", "V", "V", "V", "V", "V", "V", "V", "V", "V", "V", "N", "N", "N", "N", "N", "N", "N", "N", "N", "N", "V", "V", "V", "V", "V", "V", "V", "V", "V", "V", "N", "N", "N", "N", "N", "N", "N", "N", "N", "N", "Zn", "Zn", "Zn", "Zn", "Zn", "Zn", "Zn", "Zn", "Zn", "Zn", "Zn", "Zn", "Zn", "Zn", "Zn", "Zn", "Zn", "Zn", "Zn", "Zn", "Zn", "Zn", "Zn", "Zn", "Zn", "Zn", "Zn", "Zn", "Zn", "Zn", "Zn", "Zn", "Zn", "Zn", "Zn", "Zn", "Zn", "Zn", "Zn", "Zn", "Zn", "Zn", "Zn", "Zn", "Zn", "Zn", "Zn", "Zn", "Zn", "Zn", "Zn", "Zn", "Zn", "Zn", "Zn", "Zn", "Zn", "Zn", "Zn", "Zn"], "positions_angstrom": [[-4.327, 4.339, 5.735], [-4.327, 7.233, 5.735], [-4.327, 10.127, 5.735], [-1.433, 4.339, 5.735], [-1.433, 7.233, 5.735], [-4.327, 1.445, 5.735], [-7.221, 4.339, 5.735], [-7.221, 7.233, 5.735], [1.461, 7.233, 5.735], [-1.433, 1.445, 5.735], [-5.777, 5.787, 5.5], [-5.777, 8.681, 5.5], [-8.671, 2.893, 5.5], [-2.883, 5.787, 5.5], [-2.883, 8.681, 5.5], [-5.777, 2.893, 5.5], [0.011, 2.893, 5.5], [0.011, 5.787, 5.5], [0.011, 8.681, 5.5], [-2.883, 2.893, 5.5], [-5.788, 2.894, 7.63], [-5.788, 5.788, 7.63], [-5.788, 8.682, 7.63], [-2.894, 2.894, 7.63], [-2.894, 5.788, 7.63], [-2.894, 8.682, 7.63], [0.0, 0.0, 7.63], [0.0, 2.894, 7.63], [0.0, 5.788, 7.63], [0.0, 8.682, 7.63], [-4.341, 4.341, 7.63], [-4.341, 7.235, 7.63], [-4.341, 10.129, 7.63], [-1.447, 4.341, 7.63], [-1.447, 7.235, 7.63], [-4.341, 1.447, 7.63], [-7.235, 4.341, 7.63], [1.447, 4.341, 7.63], [1.447, 7.235, 7.63], [-1.447, 1.447, 7.63], [-4.232, 4.312, 9.793], [-4.465, 7.232, 9.794], [-4.221, 10.145, 9.805], [-1.541, 4.346, 9.78], [-1.362, 7.26, 9.796], [-4.447, 1.446, 9.798], [-7.352, 4.329, 9.81], [1.57, 4.345, 9.798], [1.37, 7.25, 9.79], [-1.297, 1.425, 9.794], [-5.79, 5.703, 9.694], [-5.779, 8.759, 9.7], [0.021, -0.089, 9.677], [-2.903, 5.846, 9.701], [-2.901, 8.612, 9.691], [-5.786, 2.969, 9.685], [0.008, 2.974, 9.685], [0.007, 5.743, 9.702], [0.008, 8.757, 9.68], [-2.87, 2.808, 9.679], [-5.663, 2.946, 11.638], [-5.785, 5.863, 11.644], [-5.82, 8.584, 11.652], [-2.925, 2.968, 11.615], [-2.918, 5.672, 11.664], [-2.834, 8.627, 11.641], [-8.775, 2.851, 11.634], [0.04, 2.963, 11.636], [0.021, 5.892, 11.662], [-0.006, 8.618, 11.621], [-4.364, 4.376, 11.851], [-4.317, 7.238, 11.817], [-4.298, 10.132, 11.799], [-1.431, 4.35, 11.801], [-1.462, 7.2, 11.83], [-4.312, 1.434, 11.823], [-7.255, 4.324, 11.812], [-7.255, 7.246, 11.843], [1.47, 7.22, 11.841], [-1.452, 1.468, 11.794], [-7.625, 8.569, 14.497], [-8.759, 10.928, 14.693], [-11.288, 11.089, 14.725], [-13.817, 11.253, 14.726], [-7.38, 12.997, 13.932], [-9.951, 13.131, 13.989], [-12.53, 13.258, 13.939], [-6.235, 10.753, 14.64], [-6.041, 15.049, 14.656], [-8.572, 15.22, 14.635], [-11.116, 15.367, 14.673], [-4.809, 12.833, 13.954], [-7.223, 17.429, 14.318], [-9.713, 17.594, 14.455], [-12.198, 17.762, 14.69], [-6.256, 9.234, 17.13], [-7.406, 11.558, 16.968], [-9.919, 11.752, 16.996], [-12.429, 11.937, 17.075], [-6.054, 13.648, 17.156], [-8.556, 13.842, 17.182], [-11.07, 14.029, 17.139], [-13.57, 14.246, 16.967], [-4.702, 15.781, 16.943], [-7.215, 15.968, 16.893], [-9.727, 16.147, 16.923], [-12.237, 16.342, 17.113], [-8.76, 9.409, 17.145], [-11.255, 9.587, 17.093], [-10.866, 18.468, 17.095], [-7.535, 8.576, 19.552], [-8.692, 10.891, 19.552], [-11.201, 11.084, 19.552], [-13.709, 11.277, 19.552], [-7.342, 13.014, 19.552], [-9.85, 13.206, 19.552], [-12.358, 13.399, 19.552], [-6.184, 10.698, 19.552], [-5.991, 15.136, 19.552], [-8.5, 15.329, 19.552], [-11.008, 15.522, 19.552], [-4.834, 12.821, 19.552], [-7.149, 17.451, 19.552], [-9.657, 17.644, 19.552], [-12.165, 17.837, 19.552], [-6.249, 9.219, 21.922], [-7.406, 11.534, 21.922], [-9.914, 11.727, 21.922], [-12.422, 11.92, 21.922], [-6.056, 13.657, 21.922], [-8.564, 13.85, 21.922], [-11.072, 14.042, 21.922], [-13.58, 14.235, 21.922], [-4.705, 15.779, 21.922], [-7.213, 15.972, 21.922], [-9.721, 16.165, 21.922], [-12.23, 16.358, 21.922], [-8.757, 9.412, 21.922], [-11.265, 9.605, 21.922], [-10.879, 18.48, 21.922]]}, "notes_on_the_results": {"known_limit": "The work to part is the strained film's, while the metal's surface energy is the unstrained one. The contact angle, the cap on the work of adhesion and any interface energy therefore mix the two, and may be biased where the strain changes the film's area by over 5%, as it does in this cell. The size of that bias wasn't calculated. "}, "run_times": ["search of a film's placings with PET-MAD (140 atoms): 159 s on 16 vCPUs (AMD EPYC).", "r²SCAN+rVV10 relaxation of a slab, 5 runs (60 to 140 atoms): 68 to 758 s each on 16 vCPUs (AMD EPYC, Intel Xeon)."]}